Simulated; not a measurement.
{"title": "Selective deposition: a molecule's loss from a full layer of AcOH [acetic acid] on bare TiN(100), by H₂ [hydrogen]", "notation": "A star marks what is bound to the surface. Where an atom or a bond is called the face's, it may be the layer's.", "scope": "Only a few sorts of loss were searched, and “the by-product” is whatever leaves the layer. The co-reactant has to react within the layer. Any that splits elsewhere on the metal and diffuses in is left out. No other isomer of what leaves was searched.", "series": [{"series": "Selective deposition: a molecule's loss from a layer of AcOH [acetic acid] on each surface, by H₂ [hydrogen]", "what_changes": "the surface"}, {"series": "Selective deposition: a molecule's loss from a layer of each inhibitor on bare TiN(100), by H₂ [hydrogen]", "what_changes": "the inhibitor"}, {"series": "Selective deposition: a molecule's loss from a layer of AcOH [acetic acid] on bare TiN(100), by each co-reactant", "what_changes": "the co-reactant"}], "method": {"slab": "The slab was cut from the bulk crystal, with 4 atomic layers. The lowest 2 are held at the bulk's places. Its pattern was then repeated in a wider cell. It carries a layer of C₂H₃O₂ from AcOH, held by O–Ti bonds (AcOH → C₂H₃O₂* + ½ H₂), with 10 in the cell, or 5.6 per nm². Learned potentials proposed that packing, and it's full by our own criterion. For each sort of loss up to three molecules were tried, from the half that the potential finds better held (or the nearest pairs, for a disulfide), and the easiest is given. A weaker one may go sooner, and the last ones later. For this record DFT relaxed all but the 80 held atoms of the slab's 230 (Ti₈₀C₂₀H₃₀N₈₀O₂₀), in a periodic cell of 13.36 by 13.36 Å at 90° (1.78 nm²) that is 27.5 Å high.", "dft": "Plane-wave PAW DFT, with a cutoff of 540 eV (around which the plane waves fade out), a 2×2 mesh of k-points shifted from Γ by 0.5 and 0.5 of a step, Gaussian smearing of 0.2 eV and a dipole correction. Each gas is one molecule in a box, at the same cutoff. Structures were converged on r²SCAN+rVV10's own forces, to 0.03 eV/Å unless a doubt says otherwise, by our optimiser, in which a learned potential only chooses the next point. Each energy is then a single point with a search for lower electronic states, magnetic ones included. The values in optB88-vdW, rev-vdW-DF2 and RPBE are such single points on r²SCAN+rVV10's structures, and not those methods' own minima or saddles. RPBE has no dispersion term, so can put a state that dispersion binds, as it does a large adsorbed molecule, far too high.", "search_for_poses": "The bound state is the lowest unreacted one that the searches for reactions met, so only places near the reacting sites were tried.", "search_for_reactions": "The sorts of reaction were chosen by rule, from the molecule's groups and the face's sites. Each was searched with the potential PET-MAD (PET-MAD-S 1.6, learned from r²SCAN without spin), with D3(BJ) added, from many docked starts at a few sites of each kind, by climbing from half-made bonds and by driving them. DFT followed the likeliest paths of the likeliest sorts, going by their tops and by how firmly their products are held. A product is its own path's, and a lower one may lie at another site. A saddle has a negative curvature in DFT, and was followed down on both sides. No barrier was searched for between the gas, the bound state and a path's own start. A lower path, or another reaction altogether, may exist.", "warnings": "The optimiser's points go through the program's interface for dynamics, which can warn of a trajectory's energy whenever the search jumps to an unrelated structure. A real change of electronic state at a given structure shows against its single point, and is then listed as a doubt.", "states": "All of these are r²SCAN+rVV10's, unless a key names another method. An atom's number is its place in the cell, and a bonded neighbour is any atom within about 1.3 times the sum of the covalent radii, which at a saddle can be a mere contact. Energies count from the surface before the step, with any arriving gas far away. An imaginary wavenumber is from DFT's curvature along a direction that the optimiser's model gave, so its size is a lower limit. Where a molecule has no bound empty level, its LUMO is a state of its box. The dipole is the whole cell's, and is positive where its positive end is on top. Lists of vibrations hold the other atoms still, and so can give a smaller imaginary one. Positions are those of the molecule and the atoms that hold it, with the vacuum along +z."}, "known_errors": ["This method's transition states missed our check against measurements: r²SCAN+rVV10 put 18 of 19, mostly of small molecules on silicon and metals, lower against the gas than experiments do, and was off by 0.38 eV on average (76% of their mean size, or 3.7 decades in a rate at 250 °C), and rev-vdW-DF2 by 0.30 eV (59%). A second check judged r²SCAN+rVV10's mean errors by pass marks that we fixed beforehand. Its measurements are mostly of small molecules, and its desorptions mostly of weakly bound ones, near 200 K. The 55 free-energy barriers to desorption from metals were 22% off, mostly too high, which passes, but is no better than guessing one value for all (rev-vdW-DF2 was 30% off, mostly too low, and misses). Without Au and Ag r²SCAN+rVV10's error is 32%, which would miss. The 31 on bare oxides and graphite were 18% off, which passes (rev-vdW-DF2 was 29% off, and misses). The 20 prefactors of desorption were 1.5 decades off, mostly too high, which only just passes, but is no better than guessing one value for all. The 16 free-energy barriers to a first reaction on metals were 26% off, mostly too low, which misses (rev-vdW-DF2 was 26% off, mostly too low, and misses). The 14 free-energy barriers to a layer's decomposition on metals were 51% off, mostly too high, which misses, and is no better than guessing one value for all (rev-vdW-DF2 was 50% off, and misses). The worst was four times too high, in a perfect layer that left its fragments no free site, and 3 more layers gave no value. The 10 chances that a precursor reacts at a collision were 4.2 decades off, too high in 8, which misses, and is no better than guessing one value for all (rev-vdW-DF2 was 4.0 decades off, too high in 8, and misses). About half of those references are our estimates from the dose that saturates a face, whereas the calculation is for its best site. The 12 chances that H₂ or CH₄ reacts at a collision with a metal were 1.6 decades off, too high in 12, which passes (rev-vdW-DF2 was 1.0 decades off, too high in 10, and passes). The 43 full layers' densities were 27% off, which misses. On metals the outcome was right for 42 of 43 molecules that react on heating, and 18 of 27 that leave whole, which misses. Another 5 of its slowest cases hadn't ended. No rate was checked for a precursor of Mo, Ru or Hf, on a native oxide, or for any precursor on a layer.", "Outside the rates, energies are electronic ones, extrapolated to no smearing, with no zero-point, thermal or entropy terms and no spin–orbit coupling. They hold for this slab and coverage, and the slab's size wasn't varied for this case.", "The layer is one small, perfect patch, and its neighbours' rearranging adds noise to every energy. A molecule beside a gap, a step or an earlier loss may go much sooner. One that has made further bonds to the face or to its neighbours, which this layer leaves out, may go much later.", "These are calculated steps on ideal slabs, and no forecast of whether or where a film grows, even where the methods agree. A rule that we built on such steps called 22 of 50 published cases of selective deposition rightly (44%), where always saying “no selectivity” gets 25."], "binding": {"value": {"quantity": "adsorption energy, which is negative where it binds. With its sign turned it's the barrier to desorption, if none lies in the way of adsorption", "eV": {"r²SCAN+rVV10": -0.11, "optB88-vdW": -0.13, "rev-vdW-DF2": -0.1, "RPBE": 0.1}, "agreement": "The slab's 3 methods with dispersion agree on the sign, and span 0.03 eV, or 27% of r²SCAN+rVV10's value. RPBE, without dispersion, has the opposite sign to r²SCAN+rVV10."}, "held_by": "no bond or hydrogen bond, going by distances", "shortest_distances_Å": {"its H to the face's O": 2.81}, "states": {"the surface alone": {"bonded_neighbours_Å": {"O192": "C190 1.26, Ti126 2.06", "H195": "C189 1.09"}, "bader_charges_e": {"O192": -1.25, "H195": 0.02}, "work_function_eV": 2.8, "dipole_e_Å": -0.32}, "the free molecule": {"bonded_neighbours_Å": {"H231": "H232 0.74", "H232": "H231 0.74"}, "bader_charges_e": {"H231": 0.0, "H232": 0.0}, "homo_lumo_gap_eV": {"r²SCAN+rVV10": 10.91}}, "the bound molecule": {"bonded_neighbours_Å": {"O192": "C190 1.26, Ti126 2.06", "H195": "C189 1.09", "H231": "H232 0.75", "H232": "H231 0.75"}, "bader_charges_e": {"O192": -1.25, "H195": 0.02, "H231": 0.07, "H232": -0.07, "sum over the atoms from the gas": 0.0}, "work_function_eV": 2.83, "dipole_e_Å": -0.35}}, "vibrations": {"method": "r²SCAN+rVV10, harmonic, with imaginary wavenumbers written as negative", "moving_atoms": "H2", "zero_point_energy_less_the_reactants_eV": 0.07, "wavenumbers_per_cm": [4357, 315, 294, 237, 192, 158]}, "positions_Å": "Ti126 6.68 -0.01 12.37; C189 5.13 -0.29 16.43; C190 5.27 -0.53 14.96; O192 6.32 -0.13 14.39; H195 6.10 -0.20 16.91; H231 8.56 -0.56 16.04; H232 8.61 -0.58 16.78"}, "reactions": [{"sort": "the group's replacement by the co-reactant", "equation": "C₂H₃O₂* + H₂ → AcOH + H*", "reacting_bonds": {"where_the_path's_search_began": "at a Ti atom bonded to five N and one O, for the second molecule that was tried", "bonds_to_form": ["H232–O170"], "bonds_to_break": ["H231–H232"], "pairs_that_the_search_drew_together": ["H231–Ti137"], "bonds_free_to_break_or_stay": ["O170–Ti137", "O171–Ti140"]}, "outcome": "Two saddles were found on the path.", "doubts": ["Some of these results are doubtful; see the notes after them."], "values": [{"quantity": "barrier, from the bound molecule to the highest saddle", "eV": {"r²SCAN+rVV10": 1.22, "optB88-vdW": 1.23, "rev-vdW-DF2": 1.23, "RPBE": 1.32}, "agreement": "The slab's 3 methods with dispersion span 0.01 eV, or 1% of r²SCAN+rVV10's value."}, {"quantity": "energy of the highest saddle, from the reactants apart", "eV": {"r²SCAN+rVV10": 1.11, "optB88-vdW": 1.1, "rev-vdW-DF2": 1.13, "RPBE": 1.41}, "agreement": "The slab's 3 methods with dispersion agree on the sign, and span 0.03 eV, or 3% of r²SCAN+rVV10's value. RPBE, without dispersion, has the same sign as r²SCAN+rVV10."}, {"quantity": "reaction energy with all the products on the surface, from the reactants apart", "eV": {"r²SCAN+rVV10": 1.04, "optB88-vdW": 1.09, "rev-vdW-DF2": 1.06, "RPBE": 1.29}, "agreement": "The slab's 3 methods with dispersion agree on the sign, and span 0.05 eV, or 5% of r²SCAN+rVV10's value. RPBE, without dispersion, has the same sign as r²SCAN+rVV10."}, {"quantity": "reaction energy with the by-product in the gas, from the reactants apart", "eV": {"r²SCAN+rVV10": 2.88, "optB88-vdW": 2.93, "rev-vdW-DF2": 2.73, "RPBE": 1.86}, "agreement": "The slab's 3 methods with dispersion agree on the sign, and span 0.20 eV, or 7% of r²SCAN+rVV10's value. RPBE, without dispersion, has the same sign as r²SCAN+rVV10."}, {"quantity": "desorption energy of the by-product, which includes the surface's relaxation afterwards, with no barrier searched for", "eV": {"r²SCAN+rVV10": 1.84, "optB88-vdW": 1.84, "rev-vdW-DF2": 1.67, "RPBE": 0.57}, "agreement": "The slab's 3 methods with dispersion agree on the sign, and span 0.17 eV, or 9% of r²SCAN+rVV10's value. RPBE, without dispersion, has the same sign as r²SCAN+rVV10."}], "notes": ["Where two minima follow each other on the path, the saddle between them wasn't located. They can differ in conformation or in bonding."], "states": [{"state": "the path's start", "is": "a minimum", "energy_eV": 0.14, "lengths_Å": {"H232–O170": 3.13, "H231–H232": 0.74, "H231–Ti137": 4.11, "O170–Ti137": 2.07, "O171–Ti140": 2.03}}, {"state": "saddle 1", "is": "a saddle", "energy_eV": 1.11, "lengths_Å": {"H232–O170": 2.01, "H231–H232": 0.75, "H231–Ti137": 2.88, "O170–Ti137": 3.28, "O171–Ti140": 1.92}, "angles_deg": {"H231–H232–O170": 151, "Ti137–O170–H232": 60}, "imaginary_wavenumber_per_cm": 145, "bonded_neighbours_Å": {"Ti137": "N117 2.01, N154 2.10, N142 2.10, N155 2.11, N158 2.11", "Ti140": "O171 1.92, N145 2.12, N158 2.12, N146 2.12, N142 2.13, N120 2.20", "O170": "C169 1.22", "O171": "C169 1.30, Ti140 1.92", "H231": "H232 0.75", "H232": "H231 0.75"}, "bader_charges_e": {"Ti137": 1.91, "Ti140": 2.03, "O170": -1.25, "O171": -1.24, "H231": -0.04, "H232": 0.03}, "work_function_eV": 2.96, "dipole_e_Å": -0.47}, {"state": "intermediate 1", "is": "a minimum", "energy_eV": 0.74, "lengths_Å": {"H232–O170": 2.08, "H231–H232": 0.77, "H231–Ti137": 2.1, "O170–Ti137": 4.08, "O171–Ti140": 1.89}}, {"state": "intermediate 2", "is": "a minimum", "energy_eV": 0.76, "lengths_Å": {"H232–O170": 2.07, "H231–H232": 0.77, "H231–Ti137": 2.1, "O170–Ti137": 4.07, "O171–Ti140": 1.89}}, {"state": "saddle 2", "is": "a saddle", "energy_eV": 1.04, "lengths_Å": {"H232–O170": 1.16, "H231–H232": 1.07, "H231–Ti137": 1.84, "O170–Ti137": 3.71, "O171–Ti140": 2.02}, "angles_deg": {"H231–H232–O170": 171, "Ti137–O170–H232": 17}, "imaginary_wavenumber_per_cm": 215, "bonded_neighbours_Å": {"Ti137": "H231 1.84, N154 2.10, N142 2.10, N117 2.11, N155 2.11, N158 2.12", "Ti140": "O171 2.02, N145 2.11, N120 2.12, N158 2.12, N142 2.12, N146 2.13", "O170": "H232 1.16, C169 1.28", "O171": "C169 1.25, Ti140 2.02", "H231": "Ti137 1.84", "H232": "O170 1.16"}, "bader_charges_e": {"Ti137": 1.92, "Ti140": 1.99, "O170": -1.19, "O171": -1.28, "H231": -0.49, "H232": 0.5}, "work_function_eV": 2.86, "dipole_e_Å": -0.38}, {"state": "the path's end", "is": "a minimum", "energy_eV": 1.04, "lengths_Å": {"H232–O170": 1.12, "H231–H232": 1.11, "H231–Ti137": 1.83, "O170–Ti137": 3.72, "O171–Ti140": 2.03}, "bonded_neighbours_Å": {"Ti137": "H231 1.83, N154 2.10, N142 2.10, N155 2.11, N117 2.12, N158 2.12", "Ti140": "O171 2.03, N145 2.11, N120 2.11, N158 2.12, N142 2.12, N146 2.13", "O170": "H232 1.12, C169 1.28", "O171": "C169 1.24, Ti140 2.03", "H231": "Ti137 1.83", "H232": "O170 1.12"}, "bader_charges_e": {"Ti137": 1.92, "Ti140": 1.99, "O170": -1.19, "O171": -1.28, "H231": -0.5, "H232": 0.52}, "work_function_eV": 2.85, "dipole_e_Å": -0.37}, {"state": "the surface after the step", "is": "a minimum", "lengths_Å": {"H231–Ti137": 1.75}, "bonded_neighbours_Å": {"Ti137": "H231 1.75, N142 2.10, N154 2.11, N158 2.12, N155 2.12, N117 2.21", "Ti140": "N120 1.99, N145 2.10, N158 2.11, N146 2.11, N142 2.12", "H231": "Ti137 1.75"}, "bader_charges_e": {"Ti137": 1.94, "Ti140": 1.87, "H231": -0.49}, "work_function_eV": 2.95, "dipole_e_Å": -0.47}, {"state": "the leaving gas", "is": "a molecule of C₂H₄O₂", "lengths_Å": {"H232–O170": 0.97}, "bonded_neighbours_Å": {"O170": "H232 0.97, C169 1.36", "O171": "C169 1.20", "H232": "O170 0.97"}, "bader_charges_e": {"O170": -1.15, "O171": -1.23, "H232": 0.59}, "homo_lumo_gap_eV": {"r²SCAN+rVV10": 6.05}}], "vibrations_at_its_top": {"method": "r²SCAN+rVV10, harmonic, with imaginary wavenumbers written as negative", "moving_atoms": "C2H5O3", "zero_point_energy_less_the_reactants_eV": 0.11, "wavenumbers_per_cm": [4328, 3137, 3109, 3034, 1667, 1465, 1458, 1365, 1304, 1044, 1023, 981, 941, 635, 617, 587, 542, 518, 505, 485, 410, 295, 247, 167, 161, 140, 119, 81, 55, -152]}, "positions_Å": {"saddle 1": "N117 9.35 8.01 10.26; N120 10.69 5.34 10.27; Ti137 9.34 7.99 12.27; Ti140 10.69 5.34 12.46; N142 8.67 6.00 12.33; N145 10.01 3.34 12.28; N146 12.70 4.67 12.35; N154 7.35 8.65 12.30; N155 9.99 10.00 12.29; N158 11.35 7.35 12.35; C168 10.22 5.06 16.68; C169 9.95 5.75 15.36; O170 9.14 6.66 15.26; O171 10.66 5.27 14.38; H172 9.82 4.04 16.62; H173 9.75 5.59 17.50; H174 11.29 4.97 16.84; H231 9.38 9.30 14.83; H232 9.56 8.61 15.06", "the surface after the step": "N117 9.35 8.01 10.23; N120 10.69 5.34 10.24; Ti137 9.34 7.99 12.44; Ti140 10.69 5.35 12.23; N142 8.68 6.00 12.36; N145 10.01 3.36 12.30; N146 12.68 4.67 12.38; N154 7.35 8.65 12.28; N155 9.99 10.00 12.28; N158 11.36 7.34 12.35; H231 9.32 7.98 14.19"}, "notes_on_the_results": {"doubts": ["Another proposed path, which might be lower, came to nothing in DFT. The path has a hump, at which no saddle was found.", "At saddle 1 none of the step's own bonds is clearly forming or breaking: each is either well beyond a bond's length or little changed by the unstable mode, in which H231 moves most. So it's either a very loose saddle or that of another motion on the way, such as a group's turning. Values that rest on it are this path's, and a better path may lie lower."]}}], "rates": {"about": "Rates are by transition-state theory, from each named method's energies on r²SCAN+rVV10's structures, with a value for each temperature. The spread is the range of the methods' logarithms. rev-vdW-DF2 and optB88-vdW are close kin, so their agreement shows little. Gases are ideal, with their translation, rigid rotation, symmetry number and spin. Calculated vibrations are r²SCAN+rVV10's harmonic ones, of the whole molecule and of the surface's light atoms that it engages. A small imaginary one counts as real, and any under 50 cm⁻¹ is raised to that. Every site is taken to cover 0.2 nm², to match the calculated one, to ignore its neighbours and to trap each molecule that strikes it while it's empty. Desorption follows from that by detailed balance. “At once” marks a constant over kT/h, about 10¹³ s⁻¹, where this theory fails and no spread is given. A reaction's rate is how fast an unreacted site is converted for good, if that were its only reaction. A layer's group that leaves as a molecule counts as lost only once it's in the gas. The rate includes the wait for a molecule, so it can't exceed the collisions, and methods that all reach that limit may still differ on the barrier. Tunnelling, other conformers and a weakly bound molecule's free gliding are left out, so the spread isn't the whole error. These are single steps on an ideal face, and not rates of growth.", "celsius": [150, 250, 350, 450], "gas_pressure_Pa": 10, "log10_collisions_with_a_site_per_second": [5.3, 5.2, 5.2, 5.1], "the_whole_molecule": {"vibrations": "calculated", "entropy_of_adsorption_J_per_mol_K_at_250_C_and_1_bar": -86, "desorption": {"log10_rate_constant_per_second": {"r²SCAN+rVV10": ["at once", "at once", "at once", "at once"], "rev-vdW-DF2": ["at once", "at once", "at once", "at once"], "optB88-vdW": ["at once", "at once", "at once", 13.2]}}, "log10_share_of_sites_taken_if_it_did_not_react": {"r²SCAN+rVV10": [-8.1, -8.2, -8.2, -8.2], "rev-vdW-DF2": [-8.1, -8.2, -8.2, -8.3], "optB88-vdW": [-7.7, -7.9, -8.0, -8.0], "spread": [0.4, 0.3, 0.2, 0.3]}}, "reactions": [{"equation": "C₂H₃O₂* + H₂ → AcOH + H*", "vibrations": "calculated", "over_its_transition_state_from_the_bound_molecule": {"log10_prefactor_per_second_at_250_C": 11.9, "arrhenius_activation_energy_eV_at_250_C": {"r²SCAN+rVV10": 1.23, "rev-vdW-DF2": 1.24, "optB88-vdW": 1.25}, "log10_rate_constant_per_second": {"r²SCAN+rVV10": [-2.8, 0.0, 1.9, 3.3], "rev-vdW-DF2": [-3.0, -0.1, 1.8, 3.2], "optB88-vdW": [-3.0, -0.1, 1.8, 3.2], "spread": [0.2, 0.1, 0.1, 0.1]}}, "log10_reverse_rate_constant_per_second": {"r²SCAN+rVV10": [12.4, 12.7, 12.9, 13.0], "rev-vdW-DF2": [12.4, 12.7, 12.9, 13.0], "optB88-vdW": ["at once", "at once", "at once", "at once"]}, "desorption_of_its_by_product": {"log10_prefactor_per_second_at_250_C": 17.9, "arrhenius_activation_energy_eV_at_250_C": {"r²SCAN+rVV10": 1.83, "rev-vdW-DF2": 1.66, "optB88-vdW": 1.83}, "log10_rate_constant_per_second": {"r²SCAN+rVV10": [-3.8, 0.4, 3.2, 5.2], "rev-vdW-DF2": [-1.9, 1.9, 4.5, 6.3], "optB88-vdW": [-3.9, 0.3, 3.1, 5.2], "spread": [2.0, 1.6, 1.4, 1.1]}}, "log10_chance_that_a_colliding_molecule_reacts_before_it_leaves": {"r²SCAN+rVV10": [-32.4, -25.7, -21.2, -17.9], "rev-vdW-DF2": [-30.6, -24.3, -20.0, -16.9], "optB88-vdW": [-33.0, -26.2, -21.6, -18.3], "spread": [2.4, 1.9, 1.6, 1.4]}, "log10_rate_per_site_per_second": {"r²SCAN+rVV10": [-27.1, -20.5, -16.0, -12.8], "rev-vdW-DF2": [-25.4, -19.1, -14.8, -11.8], "optB88-vdW": [-27.7, -21.0, -16.4, -13.2], "spread": [2.3, 1.9, 1.6, 1.4]}}]}, "run_times": ["r²SCAN+rVV10 relaxation, with the learned potential PET-MAD choosing the steps, 5 runs (224 to 232 atoms): 196 to 609 s each on 16 vCPUs (AMD EPYC).", "r²SCAN+rVV10 single point, with a search for lower electronic states, 6 runs (230 to 232 atoms): 1,144 to 3,310 s each on 16 vCPUs (AMD EPYC, Intel Xeon).", "r²SCAN+rVV10 relaxation of a molecule in the DFT code, with the learned potential PET-MAD choosing the steps, 2 runs (2 to 8 atoms): 13 to 27 s each on 8 vCPUs (AMD EPYC).", "r²SCAN+rVV10 single point of a molecule in the DFT code, with a search for lower electronic states, 2 runs (2 to 8 atoms): 18 to 69 s each on 8 vCPUs (AMD EPYC, Intel Xeon).", "search for the step's paths with the learned potential PET-MAD and D3(BJ) (232 atoms): 6,996 s on 32 vCPUs (AMD EPYC).", "r²SCAN+rVV10 search for saddles and their ends in the DFT code, with the learned potential PET-MAD choosing the steps (232 atoms): 53,679 s on 16 vCPUs (Intel Xeon).", "a run of the DFT code that needed more memory, 5 runs (224 to 232 atoms): 1,153 to 2,108 s each on 16 vCPUs (AMD EPYC, Intel Xeon).", "r²SCAN+rVV10 single point, with a search for lower electronic states, 5 runs (224 to 232 atoms): 497 to 1,456 s each on 32 vCPUs (AMD EPYC, Intel Xeon).", "anneals by molecular dynamics, and relaxations with a learned potential, and not DFT (224 atoms): 67 s on one shared H100.", "rev-vdW-DF2 single point of a molecule in the DFT code, with a search for lower electronic states, 2 runs (2 to 8 atoms): 10 to 17 s each on 8 vCPUs (AMD EPYC).", "optB88-vdW single point of a molecule in the DFT code, with a search for lower electronic states, 2 runs (2 to 8 atoms): 10 to 16 s each on 8 vCPUs (AMD EPYC).", "RPBE single point of a molecule in the DFT code, with a search for lower electronic states, 2 runs (2 to 8 atoms): 6 to 10 s each on 8 vCPUs (AMD EPYC).", "rev-vdW-DF2 single point, with a search for lower electronic states (230 atoms): 509 s on 16 vCPUs (Intel Xeon).", "optB88-vdW single point, with a search for lower electronic states (230 atoms): 2,078 s on 16 vCPUs (Intel Xeon).", "RPBE single point, with a search for lower electronic states (230 atoms): 563 s on 16 vCPUs (AMD EPYC).", "rev-vdW-DF2 single points on 5 structures in the DFT code, with a search for lower electronic states (232 atoms): 2,190 s on 16 vCPUs (AMD EPYC).", "optB88-vdW single points on 5 structures in the DFT code, with a search for lower electronic states (232 atoms): 9,024 s on 16 vCPUs (Intel Xeon).", "RPBE single points on 5 structures in the DFT code, with a search for lower electronic states (232 atoms): 8,308 s on 16 vCPUs (Intel Xeon).", "r²SCAN+rVV10 force constants by finite differences in the DFT code, 6 runs (224 to 232 atoms): 903 to 14,404 s each on 16 vCPUs (Intel Xeon).", "r²SCAN+rVV10 force constants by finite differences in the DFT code, 2 runs (2 to 8 atoms): 25 to 141 s each on 8 vCPUs (AMD EPYC)."]}